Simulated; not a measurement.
{"formula": "CuS2O6F2", "space_group": "P-1", "property": "electronic permittivity and Born charges", "method": {"name": "HSE06 perturbation theory, with the ions held, on the structure from r²SCAN+rVV10, in its magnetic order", "program": "dft", "known_error": "In our tests of HSE06 on 15 magnetic insulators, beside four in which it gave no value or didn't finish, the electronic permittivity was typically 6% from the measured one, and no crystal's mean error was much over 10%, except in two compounds of Eu, whose values were 20 and 51% too high, but no tested crystal was made of layers or chains."}, "notes": ["The indices and the reflectance, at normal incidence, hold well below the gap and above the vibrations, and the polarisability is by Clausius and Mossotti's relation. A single permittivity is a mean over directions, and the single index and the reflectance follow from the mean electronic permittivity. The principal indices are listed lowest first, and the birefringence is their spread.", "Tensors have x along a and y in the plane of a and b, and a Born tensor is that of the atom at its site's listed position, with a row for each direction of the field. An element's sites are numbered in the structure's order.", "The structure's stability wasn't tested in HSE06.", "The remaining notes are on the crystal's structure and ground state.", "Without a U, the gap in r²SCAN+rVV10 of a compound with moments on an open d shell can be several times too narrow.", "r²SCAN+rVV10 can choose the wrong magnetic order, or give one to a crystal that really has none."], "caution": "Some of these results are doubtful; see the notes after them.", "structure": {"cell": {"a": 4.749, "b": 4.929, "c": 6.752, "alpha": 92.41, "beta": 91.25, "gamma": 117.43}, "sites": [["Cu", "1a", 0, 0, 0], ["S", "2i", 0.34, 0.6754, 0.7682], ["O", "2i", 0.0607, 0.706, 0.8243], ["O", "2i", 0.3242, 0.3846, 0.8038], ["O", "2i", 0.3619, 0.0547, 0.1734], ["F", "2i", 0.3276, 0.6863, 0.5382]], "relaxed_in": "r²SCAN+rVV10", "starting_structure": "a calculated one from the Alexandria database"}, "values": {"electronic_permittivity": 2.37, "refractive_index": 1.54, "principal_refractive_indices": [1.478, 1.551, 1.59], "birefringence": 0.112, "reflectance_below_the_gap": 0.045, "electronic_polarisability_Å3_per_formula_unit": 10.5, "electronic_permittivity_tensor": [[2.52, -0.02, 0], [-0.02, 2.38, 0.07], [0, 0.07, 2.21]], "born_charges_e": [{"site": "Cu", "mean": 2.3, "tensor": [[2.69, -0.34, 0.01], [0.25, 2.28, 0.16], [0.02, 0.18, 1.93]]}, {"site": "S", "mean": 3.67, "tensor": [[4.01, 0.55, 0.02], [-0.43, 3.66, 0.17], [-0.08, 0.16, 3.34]]}, {"site": "O1", "mean": -1.37, "tensor": [[-2.18, 0.26, 0.5], [0.43, -1.01, -0.24], [0.54, -0.21, -0.92]]}, {"site": "O2", "mean": -1.23, "tensor": [[-1.03, 0.18, -0.03], [0.31, -1.85, 0.28], [-0.01, 0.24, -0.82]]}, {"site": "O3", "mean": -1.35, "tensor": [[-1.66, -0.78, -0.46], [-0.49, -1.48, -0.32], [-0.4, -0.38, -0.92]]}, {"site": "F", "mean": -0.86, "tensor": [[-0.49, -0.04, -0.03], [0.05, -0.47, 0.03], [-0.05, 0.1, -1.63]]}]}, "ground_state": {"method": "r²SCAN+rVV10", "program": "dft", "energy_above_hull_meV_per_atom": 0, "magnetic_order": "antiferromagnetic"}, "notes_on_the_results": {"notes": ["Light that passes straight through the layers has indices of 1.542 and 1.590, which differ by 0.048.", "Where the gap without exact exchange is narrow or closed, as it is here, HSE06's electronic permittivity can be far off.", "The remaining notes are on the crystal's structure and ground state.", "The crystal's relaxation began in space group P-3 with 11 atoms in the primitive cell, and didn't keep that symmetry."]}, "run_times": {"this_property": ["HSE06 single point (22 atoms, 32 k-points, spin-polarised): 40 s on 16 vCPUs (AMD EPYC).", "HSE06 DFPT permittivity and Born charges with their ground state (22 atoms, 32 k-points, further k-points of its own for the field's response, spin-polarised): 7.6 min on 32 vCPUs (AMD EPYC).", "Together these used 4.2 vCPU-hours."]}}